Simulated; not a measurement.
{"formula": "Sc5Mg4Co2", "space_group": "Pbam", "property": "relaxed structure and formation energy", "method": {"name": "r²SCAN", "program": "dft", "known_error": "On magnetic metals in our tests, it missed measured formation enthalpies by 0.08 eV per atom and volumes by 2% on average. Its competing phases and elements may have used any of our builds. Put on one zero, their energies agreed within 0.13 meV per atom in nine of ten, but about one magnetic run in fifty ended in another state."}, "notes": ["A learned potential took the relaxation's first steps, and DFT finished it. No distortion of lower symmetry was looked for, except any that an order of spins or orbitals brings, so the crystal may be unstable against one.", "The hull is built from a list of measured and predicted phases of these elements, in the same method. Most of those were relaxed by a learned potential and then loosely by DFT, which in a few left the potential's cell as it was.", "In our tests the cohesive energies of 22 transition metals missed by 0.4 eV per atom on average, and a compound carries its elements' errors in proportion.", "The states at the Fermi level are averaged over about 0.1 eV.", "A label such as Sc1 counts that element's sites, in the structure's order.", "The formation energy is relative to hcp Sc (ferromagnetic in r²SCAN, unlike the real metal; the moments lower that metal by about 40 meV per Sc atom), hcp Mg and ferromagnetic fcc Co (lower in r²SCAN than its usual form).", "Our list of phases has no other structure of this formula, so none was compared.", "r²SCAN puts the magnetic metals Cr, Fe and Co too low in energy beside many of their compounds, so one that has been made can seem unstable, most of all where that element is among its competing phases. In our tests, the formation energies of CoSb, Co₂P, Zr₂Co, HfCo₂, FeGe, FeSi and Cr₃Si lay about 0.1 to 0.2 eV per atom above measured ones, but those of Pt's alloys with Cr or Fe (CrPt₃, FePt, FePt₃ and Fe₃Pt) lay about as far below.", "r²SCAN can give a metal moments that are too large, or that the real one lacks, and can choose the wrong order."], "structure": {"cell": {"a": 7.676, "b": 17.889, "c": 3.287}, "sites": [["Sc", "2a", 0, 0, 0], ["Sc", "4g", 0.1485, 0.4007, 0], ["Sc", "4g", 0.2034, 0.719, 0], ["Mg", "4h", 0.0292, 0.848, 0.5], ["Mg", "4h", 0.1794, 0.5615, 0.5], ["Co", "4h", 0.0744, 0.297, 0.5]], "relaxed_in": "r²SCAN", "before_relaxation": {"source": "a calculated one from the Alexandria database", "space_group": "Pbam", "cell": {"a": 7.65, "b": 17.704, "c": 3.303}, "sites": [["Sc", "2a", 0, 0, 0], ["Sc", "4g", 0.1428, 0.4004, 0], ["Sc", "4g", 0.2114, 0.7206, 0], ["Mg", "4h", 0.0341, 0.8486, 0.5], ["Mg", "4h", 0.183, 0.5619, 0.5], ["Co", "4h", 0.0652, 0.2987, 0.5]]}}, "values": {"formation_energy_eV_per_atom": -0.094, "energy_above_hull_meV_per_atom": 83, "cohesive_energy_eV_per_atom": 3.41, "band_gap_eV": 0.0, "states_at_fermi_level_per_eV_per_atom": 0.76, "unenhanced_sommerfeld_coefficient_mJ_per_K2_per_mol_of_atoms": 1.79, "density_g_per_cm3": 3.24, "volume_Å3_per_atom": 20.52, "magnetic_order": "antiferromagnetic", "kind_of_order_is_decided_in_this_method": true, "net_moment_μB_per_formula_unit": 0.0, "dimensions_of_bonding": 3, "is_polar": false, "nearest_neighbours_Å": {"Sc–Co": 2.54, "Mg–Co": 2.71, "Sc–Mg": 3.08}, "neighbours": {"Sc1": "8 Mg (4 at 3.16 and 4 at 3.19 Å) and 4 Sc (2 at 3.23 and 2 at 3.29 Å) [cuboctahedron]", "Sc2": "2 Co at 2.54 Å (81° apart), 6 Mg (2 at 3.08, 2 at 3.12 and 2 at 3.32 Å) and 5 Sc at 3.23 to 3.45 Å", "Sc3": "4 Co (2 at 2.71 and 2 at 2.75 Å), 6 Mg (2 at 3.13, 2 at 3.22 and 2 at 3.27 Å) and 4 Sc (2 at 3.29, 1 at 3.44 and 1 at 3.45 Å)", "Mg1": "2 Co at 2.71 and 3.18 Å, 8 Sc at 3.12 to 3.22 Å and 3 Mg (1 at 3.14 and 2 at 3.29 Å)", "Mg2": "8 Sc at 3.08 to 3.32 Å, 4 Mg (1 at 3.14, 2 at 3.29 and 1 at 3.52 Å) and 1 Co at 3.20 Å", "Co": "6 Sc (2 at 2.54, 2 at 2.71 and 2 at 2.75 Å) and 3 Mg (1 at 2.71, 1 at 3.18 and 1 at 3.20 Å)"}, "shortest_distances_of_other_pairs_Å": {"Co–Co": 3.29}, "lowest_mixture_of_other_formulas": [{"formula": "Sc2Mg2Co", "space_group": "I4/mmm", "share_of_atoms": 0.455, "formation_energy_eV_per_atom": -0.19, "structure_is_from": "Alexandria"}, {"formula": "Sc2MgCo", "space_group": "P4/mmm", "share_of_atoms": 0.364, "formation_energy_eV_per_atom": -0.228, "structure_is_by_analogy": true}, {"formula": "ScMg", "space_group": "Pm-3m", "share_of_atoms": 0.182, "formation_energy_eV_per_atom": -0.039, "structure_is_from": "the Materials Project"}], "energy_above_that_mixture_meV_per_atom": 83}, "run_times": {"relaxation_and_ground_state": ["The learned potential PET-OMat, first guess at the structure, which DFT may not use (22 atoms): 7 s on 4 vCPUs (AMD EPYC).", "r²SCAN single point, 2 runs (22 atoms): 62 s (20 k-points, spin-polarised) and 72 s (72 k-points, light settings) on 4 vCPUs (Intel Xeon).", "r²SCAN single point, 21 runs (spin-polarised): from 16 s (22 atoms, 72 k-points, light settings) to 2.0 min (22 atoms, 200 k-points) on 16 vCPUs, summing to 21 min.", "r²SCAN relaxation, 3 runs (22 atoms, spin-polarised): from 39 s (96 k-points, 5 steps) to 2.6 min (200 k-points, 4 steps) on 16 vCPUs, summing to 4.1 min.", "r²SCAN single point with band energies (22 atoms, 200 k-points, bands at 126 k-points, spin-polarised): 5.4 min on 16 vCPUs (Intel Xeon).", "Together these used 8.4 vCPU-hours."]}}